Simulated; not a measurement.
{"formula": "CaAgAsO4", "space_group": "I-4", "property": "lattice thermal conductivity", "of": {"temperature_K": 300}, "method": {"name": "harmonic phonons by finite displacements in r²SCAN", "program": "Our DFT code for the forces and phonopy 4.13 for the interpolation, with our own scripts for the force constants and sums", "known_error": "In our tests of r²SCAN, 11 of 136 crystals with a measured structure had an imaginary mode, and in 7 crystals whose lowest mode was at 20i to 73i cm⁻¹, VASP's lay within 9 cm⁻¹ of it."}, "notes": ["Wavevectors q are in the reciprocal axes of the conventional cell.", "The remaining notes are on the crystal's structure and ground state.", "r²SCAN puts Cu's and Ag's filled d levels too high, so such a compound's gap is typically 0.8 to 1.5 eV too narrow, and can close."], "structure": {"cell": {"a": 5.619, "c": 7.868}, "sites": [["Ag", "2a", 0, 0, 0], ["Ca", "2b", 0, 0, 0.5], ["As", "2c", 0, 0.5, 0.25], ["O", "8g", 0.1671, 0.3138, 0.3696]], "relaxed_in": "r²SCAN", "starting_structure": "a calculated one from the Alexandria database"}, "values": {"conductivity_W_per_m_K": null}, "ground_state": {"method": "r²SCAN", "program": "our DFT code", "energy_above_hull_meV_per_atom": 110, "magnetic_order": "none"}, "notes_on_the_results": {"notes": ["No conductivity was calculated, since the Boltzmann equation needs every phonon to be real.", "There are imaginary modes at 1 of the 5 wavevectors that were calculated. The lowest calculated mode is 20i cm⁻¹ at q = (3/5, 1/5, 0). It has 34% of its kinetic energy on Ag, 31% on O and 29% on Ca. So the crystal would probably distort at 0 K, unless zero-point motion prevents it. Heat can make such a structure stable, which harmonic phonons can't show. The interpolation between the waves goes down to 33i cm⁻¹, which may be its own error.", "The remaining notes are on the crystal's structure and ground state.", "The crystal lies 110 meV per atom above another structure of this formula, one from the Materials Project in space group Cmcm."]}, "run_times": {"this_property": ["Our DFT code, r²SCAN single point, 14 runs (7 atoms): from 16 s to 34 s (both of those: 6×6×6 k-mesh) on 4 vCPUs (Intel Xeon), summing to 6.4 min.", "Our DFT code, r²SCAN single point, 49 runs: from 6 s (14 atoms, 108 k-points) to 75 s (35 atoms, 45 k-points) on 16 vCPUs, summing to 16 min.", "Our DFT code, r²SCAN DFPT permittivity and Born charges with their ground state (7 atoms, 5×5×5 k-mesh, further k-points of its own for the field's response): 10 s on 16 vCPUs (AMD EPYC).", "phonopy, phonon spectrum and thermal properties from given force constants (7 atoms): 3 s on 4 vCPUs (AMD EPYC).", "phonopy, phonon density of states from given force constants (7 atoms): 2 s on 4 vCPUs (AMD EPYC).", "Together these used 4.8 vCPU-hours."]}}